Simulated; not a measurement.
{"formula": "Ge2TeSe", "space_group": "R3m", "property": "point defect", "of": {"defect": "Cr on Ge's site", "site": ["Ge", "3a", 0, 0, 0]}, "method": {"name": "r²SCAN+rVV10 supercell at one k-point, searched from several starting structures in PBEsol, corrected for its size, and set against HSE06's band edges", "program": "VASP 6.6.1, with our DFT code for the band edges and the permittivity, and pydefect 0.10.1 for the correction", "known_error": "Twenty-nine levels of Ti to Cu, nearly all in tetrahedral semiconductors, were 0.2 eV from measured ones on average, but both in gaps of over 3.5 eV were 0.8 too high; formation energies were 0.5 eV off for Schottky and Frenkel pairs, nearly all in halides, and a like calculation of neutral oxygen vacancies was 0.8 eV off."}, "notes": ["Charges from +4 to −4 were calculated, in a supercell of 48 atoms whose images lie 11.4 Å apart. There, at one mean-value k-point, away from Γ, VASP relaxed 53 defect structures with PBEsol, and then, with r²SCAN+rVV10, the best at each charge that the defect held. A relaxation stops, often at its first step in the second functional, once it is predicted to gain under 4 meV more in the first or 8 meV in the second, and that gain is counted. One that runs out of steps may have up to 50 meV left. The size correction (after Kumagai and Oba) uses a static permittivity of 16 to 26 by axis. Of two sites it is on the one that is lowest at a charge of +4, by 1.01 eV in PBEsol. Its other charges were started only there, and on another site its levels may differ.", "Only the nearest neighbours are listed, so longer bonds may be left out.", "The remaining notes are on the crystal's structure and ground state.", "With spin–orbit coupling a gap in r²SCAN+rVV10 is usually too narrow, so it needn't be nearer the real one than the gap without."], "caution": "Some of these results are doubtful; see the notes after them.", "values": {"stable_charges": null, "transition_levels": null, "formation_energy_with_fermi_level_at_valence_band_top_eV": null, "formation_energy_with_fermi_level_in_mid_gap_eV": null}, "structure": {"cell": {"a": 3.941, "c": 23.933}, "sites": [["Ge", "3a", 0, 0, 0], ["Ge", "3a", 0, 0, 0.17], ["Te", "3a", 0, 0, 0.5681], ["Se", "3a", 0, 0, 0.3864]], "relaxed_in": "r²SCAN+rVV10", "starting_structure": "a calculated one from the Alexandria database"}, "ground_state": {"method": "r²SCAN+rVV10", "program": "our DFT code", "energy_above_hull_meV_per_atom": 85, "magnetic_order": "none"}, "notes_on_the_results": {"notes": ["The band edges are HSE06's, by our DFT code, 0.5 eV apart. Aligned by the mean electrostatic potential, HSE06's valence-band top lies 0.04 eV below r²SCAN+rVV10's, and its conduction-band bottom 0.15 eV above r²SCAN+rVV10's, whose gap is 0.26 eV with the supercell's settings. These values leave out spin–orbit coupling, which narrows the ground state's gap by 0.14 eV. Unless it is said below, a deep level stays put while those edges move, so its depth changes by that edge's shift.", "The defect's levels aren't settled, since at a charge of −3 and −4 the whole cell rearranged. Started from the same rearrangement, the perfect supercell gains nothing that matters in PBEsol, so the rearrangement is the defect's own, and reaches too far for this cell.", "The study goes on without counting those runs of the defect, so none of the numbers below is settled. That leaves no calculated state at a charge of −3, though one there may be stable. It may lie far lower, so any formation energy below may be far too high, and any charge beyond those that were calculated is a guess. As the Fermi level rises through the gap, the defect's charge goes from 0 to −1, then −2. (0/−1) isn't settled: at a charge of 0, a further hole may well be held like the one before it, but this method can't show by how much. (−1/−2) lies 0.06 eV above the valence-band top and 0.40 eV below the conduction-band bottom. It isn't known whether the defect can turn positive.", "At a charge of −1, with three unpaired electrons and 84% of the atoms' spin on one Cr, it has 3 Se at 2.57 to 2.68 Å and 3 Te at 2.78 to 3.03 Å, where Ge had 3 Se at 2.61 Å and 3 Te at 3.28 Å, and lies 0.3 Å off the site, and 2 Ge atoms have moved 0.7 to 0.8 Å towards the defect's site. At a charge of −2, with four unpaired electrons and 88% of the atoms' spin on one Cr, it has 3 Se at 2.60 to 2.73 Å and 3 Te at 2.82 to 3.26 Å, where Ge had 3 Se at 2.61 Å and 3 Te at 3.28 Å, and 2 Ge atoms have moved 0.7 to 0.8 Å towards the defect's site.", "Formation energy, not settled: 0.97 eV with the Fermi level in mid-gap (1.36 eV or less at the valence-band top and 0.52 eV at the conduction-band bottom), under the conditions of growth that favour the defect most, with chemical potentials, counted from the elements at 0 K, of −1.43 eV for Cr and 0.00 eV for Ge, in equilibrium with elemental Ge, solid GeSe from Alexandria and solid CrGeSe₃ (structure by analogy). These energies put the crystal 85 meV per atom above its competing phases of other formulas, so it is taken as level with them, which narrows the chemical potentials' range or fixes them.", "At a charge of −3 and −4 at least one starting structure didn't settle, or rearranged the whole cell, and is left out. Where Cr has a partly filled d or f shell, its levels are less sure, since r²SCAN misplaces such a shell.", "These further numbers aren't settled. States at a charge of −3 and −4 aren't counted, since the whole cell rearranged. If they are counted, then by r²SCAN+rVV10's own states, at +4, +2, +1, 0, −1, −2, −3 and −4, (0/−1) lies 2.15 eV inside the valence band, the uncounted state at a charge of −3 misses being stable by 0.57 eV and the uncounted state at a charge of −4 misses being stable by 0.43 eV.", "The remaining notes are on the crystal's structure and ground state.", "Another structure of this formula, one from the Materials Project in space group R-3m, whose strongest bonds, judged by their lengths, form a three-dimensional network, lies 11 meV per atom below the crystal.", "In r²SCAN+rVV10, a gap as narrow as this crystal's is often half the real one, or less."]}, "run_times": {"this_property": ["Our DFT code, r²SCAN single point, 2 runs (4 atoms): 5 s (100 k-points) and 7 s (432 k-points) on 4 vCPUs (AMD EPYC).", "Our DFT code, r²SCAN single point with band energies, 6 runs (4 atoms, 256 k-points): from 6 s (bands at 23 k-points) to 10 s (bands at 152 k-points) on 4 vCPUs (AMD EPYC), summing to 45 s.", "Our DFT code, HSE06 single point with band energies (4 atoms, 196 k-points, bands at 6 k-points): 80 s on 16 vCPUs (AMD EPYC).", "Our DFT code, r²SCAN DFPT Γ-point phonons, permittivity and Born charges with their ground state (4 atoms, 256 k-points, 864-point k-mesh for the density and further k-points of its own for the field's response): 37 s on 16 vCPUs (AMD EPYC).", "pydefect, finite-size charge corrections, 57 runs: 2 to 3 s each on 4 vCPUs, summing to 2.2 min.", "Its runs, timed or not, include those on the perfect crystal, and any on an element, but not those behind its hull of competing phases."]}}